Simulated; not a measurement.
{"material": "amorphous SiO₂/largely crystalline HfO₂ with an oxide layer of 50% Dy and 50% Nd", "family": "dipole layers between amorphous silica and largely crystalline hafnia", "design": {"dopant": "Dy", "codopant": "Nd", "share": 50}, "added_cations_1e14_per_cm2": {"Dy": 3.63, "Nd": 3.63}, "method": "Learned potentials made this structure. NEP89 quenched the two films, and PET-MAD relaxed them, and then, with every mass set to 25 u, melted the middle of the stack at 5000 K, held it at 3200 K for 4.5 ps, cooled it to 1400 K in 9 ps and then to 100 K, and relaxed it. r²SCAN in our DFT code at 500 eV (PAW, Γ point, dipole correction) then relaxed it for up to 12 steps, towards 0.12 eV/Å. Atoms tagged 0 stayed where the potentials put them, and those tagged 2 moved as one body. The undoped stacks' and crystalline oxides' values were calculated beforehand in our DFT code, with the same PAW files. A threshold shift is the vacuum step of a blank, which is the same stack with a layer of HfO₂, less this stack's. The learned potential is poor for open 4f shells, so it melted Y in place of Dy, and only the DFT relaxation tells the two apart. There Dy is trivalent, with its 4f electrons held in the core, so their levels are left out of the gap. The learned potential is poor for open 4f shells, so it melted La in place of Nd, and only the DFT relaxation tells the two apart. There Nd is trivalent, with its 4f electrons held in the core, so their levels are left out of the gap.", "check_against_measurements": "This method missed its check: for six elements, differences between mean shifts were 0.32 V off, where 0.25 was allowed and predicting no change gives 0.44. That supports a large change's direction, and not its size. The other quantities are unchecked. Measured with Dy alone, in other stacks: about −0.25 V from a 1 nm cap, of which an unknown share reached the interface (Van Elshocht et al., Journal of Vacuum Science and Technology B 27, 209, 2009). No measured shift was compared for Nd.", "limits": "There is no silicon channel, gate metal or fixed charge, and the layer was put at the interface by hand. The potentials have no explicit long-range electrostatics. PET-MAD's energies favour large dipoles more than r²SCAN's do, so it probably exaggerates differences between layers. The slab's free faces can set its gap. The melt's height is fixed by an assumed volume for each oxide, which the added thickness mostly repeats.", "note": "This is one small glass. Its step scatters from glass to glass by 0.6 to 1.2 V, depending on the layer, so only the mean of many is a prediction. A state's shares are as our DFT code divides it among the atoms, and another division would give other shares.", "caution": "Some of these results are doubtful; see the notes after them.", "zero_of_the_shifts": "The blank only adds HfO₂ to HfO₂, which should shift nothing, yet its vacuum step lies 0.26 ± 0.05 V from that of the stack with no layer, for an unknown cause. So the zero of these shifts is unsure by about that much, and those from the blank were mostly more negative than the measured ones.", "threshold_shift_of_all_cells_V": {"mean": -0.592, "standard_error": 0.069, "cells": 128, "mean_from_the_stack_with_no_layer": -0.327}, "r2SCAN": {"vacuum_step_hafnia_less_silica_eV": -0.994, "slab_gap_eV": 4.205, "highest_filled_state_shares": {"O": 0.95, "Si": 0.01, "Hf": 0.02, "Nd": 0.0, "Dy": 0.03}, "lowest_empty_state_shares": {"O": 0.39, "Si": 0.0, "Hf": 0.61, "Nd": 0.0, "Dy": 0.0}, "threshold_shift_V": 0.227, "largest_force_left_eV_per_angstrom": 0.08, "dopants": {"Dy": {"effective_coordination_number": 5.01, "oxygen_bond_angstrom": 2.255, "share_of_its_oxygens_on_Si": 0.55, "share_of_its_oxygens_on_Hf": 0.5}, "Nd": {"effective_coordination_number": 5.06, "oxygen_bond_angstrom": 2.388, "share_of_its_oxygens_on_Si": 0.8, "share_of_its_oxygens_on_Hf": 0.25}}, "Si_O_Si_bridges": 39, "oxygens_on_one_Si": 18, "O_O_bonds": 0}, "structure_from_the_learned_potentials": {"cell_angstrom": [10.5, 10.5, 29.0], "elements": "O Si Si O O Si Si O O Si O O O O O O Si Si O O O O O Si O O O O O Si O O Si Si Si O O O O O Si O Si O O Si O Si O O O O O O Si Si Si O Si O Si O O O O O Si Si Si O O O O O Hf O O O O O Hf O Hf O Hf O O O O Hf O O O O O Hf O Hf Hf O Hf O O Hf Hf O O O O Hf O O Hf O O Hf Hf O Hf Hf O Hf Hf O O O Hf O O O O Hf O Hf O O Hf Hf O O O O O O Nd O O O O O Dy O Dy O O O Dy Nd Nd O O O Nd Dy", "tags": "10001001011011011111001100001111101001110010110010011001110010110010011122221221212122121122222112222121121211221221121211111121211221122211111111111111111111111111", "positions_angstrom": [[5.035, 9.577, 12.828], [0.858, 0.258, 6.393], [0.683, 7.931, 6.045], [0.767, 7.976, 7.676], [9.312, 2.273, 12.827], [5.648, 7.048, 6.3], [1.409, 3.101, 6.458], [1.18, 5.297, 12.524], [6.904, 7.275, 5.248], [5.472, 0.641, 12.846], [7.145, 9.344, 9.38], [8.52, 2.298, 7.921], [2.541, 0.835, 14.946], [4.975, 1.441, 11.505], [2.857, 6.079, 7.765], [0.224, 10.372, 13.906], [0.791, 4.881, 11.019], [4.162, 0.827, 15.381], [9.115, 7.73, 10.635], [1.691, 8.968, 10.111], [10.346, 3.455, 6.2], [1.143, 9.414, 5.511], [3.302, 4.3, 13.628], [8.619, 9.207, 10.138], [4.306, 6.373, 5.644], [8.108, 4.556, 6.699], [7.948, 8.412, 7.332], [8.141, 2.042, 5.448], [5.913, 5.91, 13.828], [7.341, 2.42, 9.097], [1.278, 3.318, 10.63], [1.536, 5.854, 9.968], [7.506, 6.268, 13.639], [8.178, 8.204, 5.712], [4.701, 0.986, 9.958], [1.36, 10.481, 7.916], [1.685, 6.778, 5.518], [3.229, 1.681, 9.676], [4.538, 9.93, 9.771], [8.805, 10.077, 11.474], [8.206, 0.493, 6.001], [6.148, 6.028, 7.448], [7.829, 2.173, 12.152], [6.993, 0.261, 7.096], [9.704, 5.056, 10.896], [1.828, 10.157, 14.019], [1.627, 2.932, 8.045], [8.802, 3.104, 6.524], [9.883, 9.717, 9.215], [5.395, 8.51, 7.029], [6.852, 3.969, 8.95], [8.079, 2.056, 10.502], [2.286, 10.232, 12.464], [9.749, 0.4, 6.516], [2.838, 5.842, 6.171], [2.421, 3.028, 9.441], [8.596, 6.224, 10.659], [7.521, 6.138, 11.892], [6.639, 9.308, 7.765], [1.596, 1.596, 5.825], [2.465, 5.693, 13.457], [2.412, 4.269, 5.886], [1.955, 6.05, 14.959], [5.912, 1.635, 9.066], [9.667, 7.594, 5.522], [8.064, 9.692, 5.006], [3.053, 5.839, 9.342], [0.899, 9.18, 8.766], [7.376, 5.182, 8.017], [8.155, 6.058, 9.104], [0.796, 2.645, 18.243], [3.504, 4.248, 9.564], [4.606, 6.536, 22.182], [4.276, 8.285, 23.993], [3.128, 10.036, 23.567], [7.085, 4.786, 23.947], [6.103, 6.594, 18.228], [9.53, 8.289, 23.99], [7.128, 10.039, 21.987], [2.288, 8.777, 14.719], [0.464, 1.286, 22.461], [4.079, 1.844, 16.647], [5.721, 4.785, 22.468], [0.476, 4.011, 15.988], [3.131, 3.035, 23.565], [1.833, 4.791, 23.943], [3.674, 3.357, 19.105], [7.134, 6.53, 21.985], [8.857, 6.582, 18.221], [7.21, 10.023, 19.757], [4.604, 3.036, 22.174], [4.602, 10.039, 22.182], [9.855, 6.539, 22.177], [1.832, 1.286, 23.933], [9.529, 4.791, 23.994], [1.706, 10.073, 19.885], [6.08, 4.799, 20.282], [8.384, 6.536, 23.57], [5.719, 1.288, 22.472], [9.527, 1.282, 23.989], [8.382, 3.037, 23.575], [8.441, 9.842, 17.857], [1.878, 3.04, 21.981], [1.908, 2.827, 19.848], [4.934, 4.82, 18.374], [7.134, 3.036, 21.989], [8.418, 8.376, 19.985], [9.854, 3.04, 22.185], [0.66, 1.276, 20.44], [9.782, 8.356, 18.4], [9.848, 10.036, 22.172], [7.088, 8.286, 23.939], [9.646, 1.301, 17.994], [1.878, 10.033, 21.98], [1.883, 6.536, 21.98], [7.486, 3.118, 19.794], [7.481, 6.485, 19.818], [4.273, 1.29, 23.993], [4.709, 8.102, 18.637], [3.131, 6.535, 23.568], [1.082, 4.79, 20.107], [4.776, 1.535, 18.622], [1.985, 6.692, 19.881], [1.063, 6.77, 18.068], [8.632, 4.778, 20.039], [5.546, 10.048, 18.466], [0.469, 4.79, 22.466], [8.485, 5.197, 14.307], [1.835, 8.288, 23.937], [3.067, 0.986, 19.517], [0.578, 8.252, 20.266], [8.382, 10.035, 23.569], [7.085, 1.29, 23.948], [1.724, 7.544, 16.229], [0.534, 10.132, 18.285], [4.275, 4.782, 23.988], [0.468, 8.29, 22.462], [5.717, 8.287, 22.469], [3.408, 6.862, 12.851], [5.949, 1.346, 20.321], [6.1, 3.075, 18.276], [5.927, 8.24, 20.334], [7.598, 7.803, 14.193], [3.058, 8.569, 19.683], [8.837, 9.674, 15.118], [9.233, 1.329, 16.035], [7.092, 0.89, 12.915], [4.847, 1.528, 14.073], [3.591, 7.876, 16.923], [8.7, 3.128, 18.032], [9.34, 3.308, 14.878], [10.349, 8.341, 16.309], [10.126, 4.736, 18.203], [8.417, 1.207, 19.691], [4.957, 9.984, 15.657], [4.089, 6.707, 10.169], [3.544, 8.676, 11.225], [0.238, 0.617, 11.525], [5.161, 4.737, 12.022], [6.874, 3.43, 12.391], [3.978, 4.88, 16.688], [3.774, 6.207, 19.31], [4.884, 7.934, 14.694], [2.639, 3.629, 15.736]]}, "structure_after_r2SCAN": {"cell_angstrom": [10.5, 10.5, 29.0], "elements": "O Si Si O O Si Si O O Si O O O O O O Si Si O O O O O Si O O O O O Si O O Si Si Si O O O O O Si O Si O O Si O Si O O O O O O Si Si Si O Si O Si O O O O O Si Si Si O O O O O Hf O O O O O Hf O Hf O Hf O O O O Hf O O O O O Hf O Hf Hf O Hf O O Hf Hf O O O O Hf O O Hf O O Hf Hf O Hf Hf O Hf Hf O O O Hf O O O O Hf O Hf O O Hf Hf O O O O O O Nd O O O O O Dy O Dy O O O Dy Nd Nd O O O Nd Dy", "tags": "10001001011011011111001100001111101001110010110010011001110010110010011122221221212122121122222112222121121211221221121211111121211221122211111111111111111111111111", "positions_angstrom": [[5.101, 9.587, 12.556], [0.858, 0.258, 6.393], [0.683, 7.931, 6.045], [0.767, 7.976, 7.676], [9.35, 2.296, 12.664], [5.648, 7.048, 6.3], [1.409, 3.101, 6.458], [1.163, 5.341, 12.418], [6.904, 7.275, 5.248], [5.524, 0.65, 12.632], [7.194, 9.346, 9.385], [8.52, 2.298, 7.921], [2.548, 0.848, 14.712], [5.15, 1.404, 11.244], [2.857, 6.079, 7.765], [0.322, 10.356, 13.554], [0.774, 4.858, 10.945], [4.186, 0.874, 15.082], [9.196, 7.721, 10.587], [1.731, 8.853, 10.049], [10.346, 3.455, 6.2], [1.143, 9.414, 5.511], [3.347, 4.295, 13.307], [8.65, 9.208, 10.173], [4.306, 6.373, 5.644], [8.108, 4.556, 6.699], [7.948, 8.412, 7.332], [8.141, 2.042, 5.448], [5.904, 5.924, 13.702], [7.3, 2.408, 9.031], [1.259, 3.278, 10.597], [1.562, 5.802, 9.906], [7.472, 6.348, 13.501], [8.178, 8.204, 5.712], [4.716, 0.97, 9.742], [1.36, 10.481, 7.916], [1.685, 6.778, 5.518], [3.21, 1.632, 9.618], [4.591, 9.918, 9.472], [8.829, 10.033, 11.532], [8.206, 0.493, 6.001], [6.148, 6.028, 7.448], [7.838, 2.182, 12.061], [6.993, 0.261, 7.096], [9.688, 5.028, 10.808], [1.93, 10.228, 13.662], [1.627, 2.932, 8.045], [8.802, 3.104, 6.524], [9.923, 9.78, 9.275], [5.395, 8.51, 7.029], [6.852, 3.969, 8.95], [8.004, 1.962, 10.422], [2.392, 10.456, 12.132], [9.749, 0.4, 6.516], [2.838, 5.842, 6.171], [2.43, 2.998, 9.432], [8.62, 6.236, 10.588], [7.481, 6.183, 11.76], [6.639, 9.308, 7.765], [1.596, 1.596, 5.825], [2.536, 5.705, 13.218], [2.412, 4.269, 5.886], [2.069, 6.059, 14.721], [5.851, 1.702, 8.83], [9.667, 7.594, 5.522], [8.064, 9.692, 5.006], [3.087, 5.795, 9.316], [0.899, 9.18, 8.766], [7.376, 5.182, 8.017], [8.182, 6.088, 9.041], [1.057, 2.704, 17.694], [3.527, 4.203, 9.562], [4.784, 6.592, 21.685], [4.454, 8.341, 23.496], [3.305, 10.092, 23.07], [7.263, 4.842, 23.449], [6.24, 6.638, 17.723], [9.707, 8.345, 23.493], [7.305, 10.095, 21.49], [2.438, 8.812, 14.254], [0.642, 1.342, 21.963], [4.123, 1.918, 16.311], [5.898, 4.841, 21.971], [0.454, 4.109, 15.588], [3.308, 3.091, 23.067], [2.01, 4.847, 23.446], [3.923, 3.396, 18.803], [7.311, 6.586, 21.488], [8.99, 6.638, 17.738], [7.387, 10.078, 19.264], [4.781, 3.092, 21.676], [4.78, 10.095, 21.685], [10.032, 6.595, 21.68], [2.009, 1.342, 23.436], [9.706, 4.847, 23.496], [1.867, 10.128, 19.398], [6.256, 4.854, 19.788], [8.561, 6.592, 23.073], [5.896, 1.344, 21.974], [9.704, 1.338, 23.491], [8.56, 3.093, 23.078], [8.587, 9.895, 17.42], [2.056, 3.096, 21.483], [2.094, 2.882, 19.358], [5.069, 4.862, 17.911], [7.312, 3.092, 21.491], [8.582, 8.42, 19.526], [10.032, 3.096, 21.687], [0.807, 1.341, 19.918], [9.92, 8.399, 17.938], [10.026, 10.092, 21.675], [7.265, 8.342, 23.441], [9.861, 1.337, 17.545], [2.056, 10.089, 21.482], [2.06, 6.592, 21.483], [7.655, 3.174, 19.282], [7.623, 6.538, 19.319], [4.45, 1.346, 23.495], [4.867, 8.156, 18.171], [3.308, 6.591, 23.071], [1.248, 4.842, 19.603], [4.944, 1.595, 18.197], [2.151, 6.753, 19.403], [1.184, 6.851, 17.618], [8.798, 4.821, 19.528], [5.708, 10.103, 18.029], [0.647, 4.846, 21.968], [8.511, 5.355, 14.163], [2.013, 8.344, 23.44], [3.222, 1.034, 19.043], [0.737, 8.317, 19.789], [8.559, 10.091, 23.072], [7.262, 1.346, 23.45], [1.824, 7.646, 15.815], [0.721, 10.154, 17.78], [4.452, 4.838, 23.49], [0.646, 8.346, 21.965], [5.894, 8.343, 21.971], [3.489, 6.859, 12.61], [6.151, 1.417, 19.844], [6.271, 3.132, 17.76], [6.102, 8.276, 19.841], [7.467, 7.907, 13.992], [3.209, 8.627, 19.191], [8.911, 9.721, 14.686], [9.391, 1.298, 15.631], [7.128, 0.908, 12.874], [4.783, 1.583, 13.744], [3.732, 7.909, 16.467], [8.886, 3.18, 17.475], [9.213, 3.383, 14.736], [10.436, 8.408, 15.834], [10.295, 4.821, 17.734], [8.598, 1.282, 19.203], [5.032, 10.068, 15.338], [4.177, 6.656, 10.072], [3.626, 8.687, 11.015], [0.217, 0.717, 11.371], [5.217, 4.789, 11.88], [6.923, 3.453, 12.324], [3.939, 4.815, 16.354], [3.948, 6.275, 18.87], [4.933, 8.008, 14.357], [2.584, 3.576, 15.414]]}, "notes_on_the_results": {"known_limit": "Where our DFT code holds a lanthanide's 4f shell in the core, it uses pslibrary's PAW files with an added f projector. That projector was set by agreement with VASP, so a repeat in VASP isn't wholly independent. "}, "run_times": ["melt and quench of 2 cells with the learned potential PET-MAD, 64 runs (164 atoms): 3,372 to 6,911 s each on 4 vCPUs (AMD EPYC).", "r²SCAN relaxation in our DFT code, 128 runs (164 atoms): 130 to 1,704 s each on 16 vCPUs (AMD EPYC, Intel Xeon).", "HSE06 single point in our DFT code, 4 runs (164 atoms): 450 to 790 s each on 16 vCPUs (AMD EPYC)."]}